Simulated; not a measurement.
{"formula": "MoSe2", "space_group": "P-6m2", "property": "electronic permittivity and Born charges", "method": {"name": "HSE06 perturbation theory, with the ions held, on the structure from r²SCAN+rVV10", "program": "dft", "known_error": "In our tests of HSE06 on 19 crystals without moments, the electronic permittivity was typically 2% from the measured one, and at worst 35% too low."}, "notes": ["Those differ slightly, which adds to the error of any difference between the runs, and can by itself fail a check.", "The indices and the reflectance, at normal incidence, hold well below the gap and above the vibrations, and the polarisability is by Clausius and Mossotti's relation. A single permittivity is a mean over directions, and the single index and the reflectance follow from the mean electronic permittivity. The principal indices are listed lowest first, and the birefringence is their spread.", "Tensors have x along a and y in the plane of a and b, and a Born tensor is that of the atom at its site's listed position, with a row for each direction of the field. An element's sites are numbered in the structure's order.", "The structure's stability wasn't tested in HSE06."], "caution": "Some of these results are doubtful; see the notes after them.", "structure": {"cell": {"a": 3.304, "c": 20.25}, "sites": [["Mo", "1a", 0, 0, 0], ["Mo", "2h", "1/3", "2/3", 0.3233], ["Se", "2g", 0, 0, 0.2414], ["Se", "2g", 0, 0, 0.4051], ["Se", "2h", "1/3", "2/3", 0.0819]], "relaxed_in": "r²SCAN+rVV10", "starting_structure": "a calculated one from the Alexandria database"}, "values": {"electronic_permittivity": 11.9, "refractive_index": 3.46, "principal_refractive_indices": [2.358, 3.891, 3.891], "birefringence": 1.533, "reflectance_below_the_gap": 0.304, "electronic_polarisability_Å3_per_formula_unit": 12.0, "electronic_permittivity_tensor": [[15.1, 0, 0], [0, 15.1, 0], [0, 0, 5.56]], "born_charges_e": [{"site": "Mo1", "mean": -1.43, "tensor": [[-1.81, 0, 0], [0, -1.81, 0], [0, 0, -0.67]]}, {"site": "Mo2", "mean": -1.41, "tensor": [[-1.8, 0, 0], [0, -1.8, 0], [0, 0, -0.63]]}, {"site": "Se1", "mean": 0.71, "tensor": [[0.9, 0, 0], [0, 0.9, 0], [0, 0, 0.32]]}, {"site": "Se2", "mean": 0.7, "tensor": [[0.9, 0, 0], [0, 0.9, 0], [0, 0, 0.31]]}, {"site": "Se3", "mean": 0.72, "tensor": [[0.91, 0, 0], [0, 0.91, 0], [0, 0, 0.33]]}]}, "measured": ["Measured on MoSe2 (2H, P63/mmc): electronic permittivity 17.1 (in the basal plane, infrared reflectivity).", "Measured on MoSe2 (P63/mmc): refractive index 4.22.", "Measured on MoSe2 (2H, P63/mmc): refractive index 3.26 (at 400 nm, Kramers-Kronig reflectivity).", "Measured on MoSe2 (2H, P63/mmc): refractive index 4.83 (at 750 nm, Kramers-Kronig reflectivity).", "Measured on MoSe2 (layered, uniaxial, P63/mmc): size of the birefringence 1.44 (at 1550 nm, optically negative, spectroscopic ellipsometry)."], "ground_state": {"method": "r²SCAN+rVV10", "program": "dft", "energy_above_hull_meV_per_atom": 8, "magnetic_order": "none"}, "notes_on_the_results": {"notes": ["The field's k-mesh was a little too coarse. So HSE06's response is corrected by two thirds of the change that r²SCAN shows from that mesh to a converged one, since HSE06's electronic permittivity changed by about that share in our tests. Uncorrected, the mean electronic permittivity is 11.61.", "Where the gap without exact exchange is narrow or closed, as it is here, HSE06's electronic permittivity can be far off.", "The remaining notes are on the crystal's structure and ground state.", "In a separate calculation of its elastic constants at 0 K, a strain lowered the structure's energy, so it came out mechanically unstable. These values are for it undistorted.", "The crystal lies 8 meV per atom above another structure of this formula, one from the Materials Project in space group R3m.", "At its size, the gap in r²SCAN+rVV10 is typically 20 to 40% too narrow, by our tests, and can be under half the real one."]}, "run_times": {"this_property": ["HSE06 single point (9 atoms, 27 k-points): 16 s on 16 vCPUs (AMD EPYC).", "HSE06 DFPT permittivity and Born charges with their ground state (9 atoms, 27 k-points): 4.4 min on 16 vCPUs (AMD EPYC).", "r²SCAN DFPT permittivity and Born charges with their ground state (9 atoms, 27 k-points): 74 s on 4 vCPUs (AMD EPYC).", "r²SCAN DFPT permittivity and Born charges with their ground state (9 atoms, 128 k-points, further k-points of its own for the field's response): 21 s on 16 vCPUs (AMD EPYC).", "Together these used 85 vCPU-minutes."]}}